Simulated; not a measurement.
{"film": "amorphous In–Zn oxide (In:Zn = 1:1)", "defect": "one H in an oxygen vacancy", "method": "Plane-wave PAW DFT in VASP 6.6.1, with the potentials In_d, Ga_d_GW, Zn, O and H, at 450 eV, in a periodic amorphous cell of about 72 metal atoms, made self-consistent at the one k-point (¼, ¼, ¼). Each run begins with a rough one in PBEsol, which in a charged cell gives a BRMIX warning, as it starts from neutral atoms. Every run is a single point at a structure that r²SCAN relaxed in our DFT code, in a cell that a learned potential had quenched. A defect's structure is a minimum from a search about one site. It needn't be the lowest there, nor its charge the stable one. The cell has one defect for about 100 O, and a uniform background cancels any charge. Its O are matched to the perfect film's by the least movement, which also names any vacant site, and a distance from the defect is from the nearest of that site and its H. r²SCAN and LAK are meta-GGAs, and HSE06 is a screened hybrid. A quadrupole coupling, as NMR sees it, is C_Q = eQV_zz/h, where V_zz is the largest principal value in size of the electric field gradient at the nucleus, with the atoms at rest and no spin. η is that tensor's asymmetry, from 0 to 1, and near 1 the sign of C_Q means little. Q is 2.85783 for ²H, −25.58 for ¹⁷O, 772 for ¹¹⁵In, 107 for ⁷¹Ga and 122 for ⁶⁷Zn, in mb (Pyykkö, Mol. Phys. 116, 1328, 2018), the last good to 8%. The cores are frozen, so their polarisation is left out. The atoms described are any H, any hydroxyl's O, the nearest metal to any H on metal and, where electrons are trapped, the nearby metal or pair of metals whose spheres gain most s electrons in r²SCAN. Beside an H, those must also match the metals that hold the electrons in our DFT code. If that leaves no O or no metal, the most changed one is added, which is that within 4 Å whose 1s level the defect moves most, up or down. In, Ga and Zn count as bonded to O within 2.65, 2.35 and 2.5 Å, and to H within 2.45, 2.2 and 2.25, and H to O within 1.3. Sites with no such form, which can be most of them, give no value. Two sites that lead to one form count once, and a quantity is over those that have it in all its methods.", "film's_making": "The film is modelled by 7 cubic, periodic and stoichiometric cells of 162 atoms, with no surface and no hydrogen of their own. A learned potential cooled each from a melt, at 10 K/ps from 1,900 to 700 K, at no pressure. 5 more of this film's cells were dropped for beginning to crystallise. r²SCAN relaxed the cells to zero pressure, though a cube keeps a shear stress of about 1 GPa, and aged them: it put a vacancy (neutral, and +2) or a proton at each O, or a hydride beside each metal atom, relaxed, undid that and relaxed again, and kept any form that was over 0.04 eV lower with no O–O or metal–metal bond. A wider search can still find lower ones. A sputtered or ALD film isn't made so, and its structure may differ.", "known_errors": "Against PySCF's r²SCAN with all electrons in 11 small molecules, the gradients at In, Ga and Zn were on average 10 to 12% too small with the usual potentials, and 2 to 4% with semicore ones, which free the next s and p shells. With either they were about 4% too small at O, and 3% too large at H. In four cells of amorphous InGaZnO₄, semicore potentials raised In's by 10%, Ga's by 9% and Zn's by 4%. No value here is corrected for that. In five defects' cells with the usual potentials, a cutoff of 600 eV or four k-points moved an element's in r²SCAN by under 1% on average. No larger cell was tried, and no second code has repeated a film.", "lab_check": "Against seven measured couplings of Zn, Ga and O in crystalline oxides and hydroxides, r²SCAN's median miss was 20%, which misses our bar of 15%, LAK's 20% and HSE06's 18%. r²SCAN's were 20 to 26% too small at three Ga, 43% at the one Zn, and up to 17% too large at three O. With semicore potentials, which we tried afterwards, its median miss was 18%. We found none at In or H, or in a film.", "summary_of": "Quadrupole couplings", "density_g/cm³": 6.32, "cells": 7, "the size of ²H's C_Q at an H on metal at charge +1, in MHz": {"values": 21, "how_many_of_those_are_of_a_form_that": {"leaves a lasting rearrangement of the film": 5, "lies over another that a wider search found at its site": 1, "relaxes to another structure in HSE06": 1}, "mean": {"r²SCAN": 0.047, "LAK": 0.048, "HSE06": 0.049}, "standard_deviation": {"r²SCAN": 0.012, "LAK": 0.013, "HSE06": 0.012}, "least": {"r²SCAN": 0.025, "LAK": 0.026, "HSE06": 0.027}, "mean_by_the_atom's_neighbours,_or_for_a_hydroxyl's_H_by_its_O's": {"In2 (5 values)": {"r²SCAN": 0.051, "LAK": 0.054, "HSE06": 0.053}, "In2Zn (3 values)": {"r²SCAN": 0.04, "LAK": 0.042, "HSE06": 0.042}, "InZn (6 values)": {"r²SCAN": 0.048, "LAK": 0.049, "HSE06": 0.05}, "InZn2 (3 values)": {"r²SCAN": 0.041, "LAK": 0.042, "HSE06": 0.043}}}, "the size of ²H's C_Q at an H on metal at charge −1 (with two electrons trapped on metals), in MHz": {"values": 18, "how_many_of_those_are_of_a_form_that": {"is shallow in r²SCAN, and may ionise in a larger cell": 17, "is of a sort that in HSE06 is almost never as stable as charge +1, except in Ga-rich films with no In": 18, "relaxes to another structure in HSE06": 2, "lies over another that a wider search found at its site": 8}, "mean": {"r²SCAN": 0.056, "LAK": 0.058, "HSE06": 0.058}, "standard_deviation": {"r²SCAN": 0.013, "LAK": 0.014, "HSE06": 0.013}, "least": {"r²SCAN": 0.033, "LAK": 0.034, "HSE06": 0.034}, "most": {"LAK": 0.076, "HSE06": 0.075}, "mean_by_the_atom's_neighbours,_or_for_a_hydroxyl's_H_by_its_O's": {"In2 (3 values)": {"r²SCAN": 0.064, "LAK": 0.067, "HSE06": 0.065}, "InZn (4 values)": {"r²SCAN": 0.058, "LAK": 0.06, "HSE06": 0.059}, "Zn2 (6 values)": {"r²SCAN": 0.053, "LAK": 0.055, "HSE06": 0.055}}}, "the size of ¹¹⁵In's C_Q at a metal with a share of the trapped electrons at charge −1 (with two electrons trapped on metals), in MHz": {"values": 20, "how_many_of_those_are_of_a_form_that": {"is shallow in r²SCAN, and may ionise in a larger cell": 19, "is of a sort that in HSE06 is almost never as stable as charge +1, except in Ga-rich films with no In": 20, "relaxes to another structure in HSE06": 3, "lies over another that a wider search found at its site": 8}, "mean": {"r²SCAN": 263, "LAK": 273, "HSE06": 282}, "standard_deviation": {"r²SCAN": 118, "LAK": 121, "HSE06": 125}, "least": {"r²SCAN": 59, "LAK": 56, "HSE06": 60}, "most": {"r²SCAN": 520, "LAK": 533, "HSE06": 552}, "mean_by_the_atom's_neighbours,_or_for_a_hydroxyl's_H_by_its_O's": {"4 O (10 values)": {"r²SCAN": 254, "LAK": 268, "HSE06": 275}, "5 O (4 values)": {"r²SCAN": 174, "LAK": 175, "HSE06": 184}}}, "the size of ¹¹⁵In's C_Q at the nearest metal to an H on metal at charge +1, in MHz": {"values": 7, "how_many_of_those_are_of_a_form_that": {"leaves a lasting rearrangement of the film": 2, "lies over another that a wider search found at its site": 1}, "mean": {"r²SCAN": 207, "LAK": 205, "HSE06": 216}, "standard_deviation": {"r²SCAN": 44, "LAK": 43, "HSE06": 46}, "least": {"r²SCAN": 148, "LAK": 146, "HSE06": 156}, "most": {"r²SCAN": 259, "LAK": 256, "HSE06": 269}, "mean_by_the_atom's_neighbours,_or_for_a_hydroxyl's_H_by_its_O's": {"4 O and 1 H (4 values)": {"r²SCAN": 213, "LAK": 210, "HSE06": 222}, "5 O and 1 H (3 values)": {"r²SCAN": 198, "LAK": 197, "HSE06": 207}}}, "the size of ¹¹⁵In's C_Q at the nearest metal to an H on metal at charge −1 (with two electrons trapped on metals), in MHz": {"values": 5, "how_many_of_those_are_of_a_form_that": {"is shallow in r²SCAN, and may ionise in a larger cell": 5, "is of a sort that in HSE06 is almost never as stable as charge +1, except in Ga-rich films with no In": 5, "relaxes to another structure in HSE06": 1, "lies over another that a wider search found at its site": 2}, "mean": {"r²SCAN": 253, "LAK": 251, "HSE06": 263}, "standard_deviation": {"r²SCAN": 143, "LAK": 141, "HSE06": 151}, "least": {"r²SCAN": 133, "LAK": 132, "HSE06": 136}, "most": {"r²SCAN": 495, "LAK": 490, "HSE06": 518}}, "the size of ¹⁷O's C_Q at the most changed O within 4 Å at charge +1, in MHz": {"values": 21, "how_many_of_those_are_of_a_form_that": {"leaves a lasting rearrangement of the film": 5, "lies over another that a wider search found at its site": 1, "relaxes to another structure in HSE06": 1}, "mean": {"r²SCAN": 2.93, "LAK": 2.78, "HSE06": 3.07}, "standard_deviation": {"r²SCAN": 0.99, "LAK": 0.91, "HSE06": 1.06}, "least": {"r²SCAN": 1.55, "LAK": 1.51, "HSE06": 1.55}, "most": {"r²SCAN": 5.33, "LAK": 4.88, "HSE06": 5.63}, "mean_by_the_atom's_neighbours,_or_for_a_hydroxyl's_H_by_its_O's": {"In2Zn2 (7 values)": {"r²SCAN": 2.84, "LAK": 2.71, "HSE06": 2.96}, "In3Zn (7 values)": {"r²SCAN": 2.55, "LAK": 2.42, "HSE06": 2.65}, "InZn3 (3 values)": {"r²SCAN": 2.64, "LAK": 2.51, "HSE06": 2.76}}}, "the size of ¹⁷O's C_Q at the most changed O within 4 Å at charge −1 (with two electrons trapped on metals), in MHz": {"values": 18, "how_many_of_those_are_of_a_form_that": {"is shallow in r²SCAN, and may ionise in a larger cell": 17, "is of a sort that in HSE06 is almost never as stable as charge +1, except in Ga-rich films with no In": 18, "relaxes to another structure in HSE06": 2, "lies over another that a wider search found at its site": 8}, "mean": {"r²SCAN": 3.02, "LAK": 2.86, "HSE06": 3.17}, "standard_deviation": {"r²SCAN": 0.77, "LAK": 0.69, "HSE06": 0.81}, "least": {"r²SCAN": 1.89, "LAK": 1.77, "HSE06": 2.0}, "most": {"r²SCAN": 4.86, "LAK": 4.46, "HSE06": 5.14}, "mean_by_the_atom's_neighbours,_or_for_a_hydroxyl's_H_by_its_O's": {"In2Zn2 (8 values)": {"r²SCAN": 2.87, "LAK": 2.72, "HSE06": 3.02}, "In3Zn (3 values)": {"r²SCAN": 2.61, "LAK": 2.51, "HSE06": 2.82}, "InZn3 (4 values)": {"r²SCAN": 2.86, "LAK": 2.68, "HSE06": 2.97}}}, "the size of ⁶⁷Zn's C_Q at a metal with a share of the trapped electrons at charge −1 (with two electrons trapped on metals), in MHz": {"values": 7, "how_many_of_those_are_of_a_form_that": {"is shallow in r²SCAN, and may ionise in a larger cell": 6, "is of a sort that in HSE06 is almost never as stable as charge +1, except in Ga-rich films with no In": 7, "lies over another that a wider search found at its site": 3}, "mean": {"r²SCAN": 20.4, "LAK": 21.0, "HSE06": 21.1}, "standard_deviation": {"r²SCAN": 10.6, "LAK": 10.8, "HSE06": 10.9}, "least": {"r²SCAN": 8.6, "LAK": 9.4, "HSE06": 9.5}, "most": {"r²SCAN": 42.0, "LAK": 43.0, "HSE06": 43.2}}, "the size of ⁶⁷Zn's C_Q at the nearest metal to an H on metal at charge +1, in MHz": {"values": 14, "how_many_of_those_are_of_a_form_that": {"leaves a lasting rearrangement of the film": 3, "relaxes to another structure in HSE06": 1}, "mean": {"r²SCAN": 19.8, "LAK": 20.0, "HSE06": 20.5}, "standard_deviation": {"r²SCAN": 7.1, "LAK": 7.1, "HSE06": 7.4}, "least": {"r²SCAN": 10.7, "LAK": 10.6, "HSE06": 10.7}, "most": {"r²SCAN": 31.6, "LAK": 31.9, "HSE06": 32.6}}, "the size of ⁶⁷Zn's C_Q at the nearest metal to an H on metal at charge −1 (with two electrons trapped on metals), in MHz": {"values": 12, "how_many_of_those_are_of_a_form_that": {"is shallow in r²SCAN, and may ionise in a larger cell": 11, "lies over another that a wider search found at its site": 5, "is of a sort that in HSE06 is almost never as stable as charge +1, except in Ga-rich films with no In": 12, "relaxes to another structure in HSE06": 1}, "mean": {"r²SCAN": 22.5, "LAK": 22.9, "HSE06": 23.1}, "standard_deviation": {"r²SCAN": 13.3, "LAK": 13.5, "HSE06": 13.4}, "least": {"r²SCAN": 8.2, "LAK": 8.4, "HSE06": 8.6}, "most": {"r²SCAN": 54.7, "LAK": 55.6, "HSE06": 55.3}}}